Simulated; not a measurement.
{"formula": "CoSbS", "space_group": "Pbca", "property": "point defect", "of": {"defect": "Se on S's site"}, "method": {"name": "r²SCAN supercell at one k-point, searched from several starting structures in PBEsol, corrected for its size, and set against HSE06's band edges", "program": "VASP 6.6.1, with our DFT code for the band edges and the permittivity, and pydefect 0.10.1 for the correction"}, "notes": ["Charges from +2 to −2 were calculated, in a supercell of 96 atoms whose images lie 11.8 Å apart. There, at one mean-value k-point, away from Γ, VASP relaxed 15 defect structures with PBEsol, and then, with r²SCAN, the best at each charge that the defect held. A relaxation stops, often at its first step in the second functional, once it is predicted to gain under 4 meV more in the first or 8 meV in the second, and that gain is counted. One that runs out of steps may have up to 50 meV left. The size correction (after Kumagai and Oba) uses a static permittivity of 25 to 29 by axis.", "An electron that might trap itself beside it wasn't sought. Only the nearest neighbours are listed, so longer bonds may be left out. HSE06 may make the gap of a non-magnetic compound of Co far too wide, as it does pyrite's by over 1 eV, so levels may lie nearer one edge or both than is given. The edges' error also passes into the formation energies of charged states, and of those with a shallow or localised carrier."], "caution": "Some of these results are doubtful; see the notes after them.", "structure": {"cell": {"a": 5.845, "b": 5.924, "c": 11.669}, "sites": [["Co", "8c", 0.0152, 0.1801, 0.1401], ["Sb", "8c", 0.1297, 0.1916, 0.9305], ["S", "8c", 0.1254, 0.5563, 0.1859]], "relaxed_in": "r²SCAN", "starting_structure": "a calculated one from the Materials Project"}, "values": {"host_band_gap_eV": 1.0, "stable_charges": [0], "transition_levels": [], "formation_energy_with_fermi_level_at_valence_band_top_eV": {"0": 0.15}, "formation_energy_with_fermi_level_in_mid_gap_eV": 0.15, "growth_for_these_energies": {"favours_the_defect": "most", "chemical_potentials_from_elements_at_0_K_eV": {"Se": -0.48, "S": -0.52}, "in_equilibrium_with": ["the phases into which the crystal would decompose, in its place", "elemental Sb", "solid Co₃S₄ from the Materials Project", "solid CoSb₃ from the Materials Project", "solid Sb₂Se₃ from the Materials Project"]}}, "ground_state": {"method": "r²SCAN", "program": "our DFT code", "energy_above_hull_meV_per_atom": 50, "magnetic_order": "none"}, "notes_on_the_results": {"notes": ["Aligned by the mean electrostatic potential, HSE06's valence-band top lies 0.30 eV below r²SCAN's, and its conduction-band bottom 0.22 eV above r²SCAN's, whose gap is 0.48 eV with the supercell's settings. These values leave out spin–orbit coupling, which hardly changes the ground state's gap. Unless it is said below, a deep level stays put while those edges move, so its depth changes by that edge's shift.", "The defect is neutral at every Fermi level, with no level in the gap.", "At a charge of 0, it has 3 Co at 2.36 to 2.42 Å and 1 Sb at 2.60 Å, where S had 3 Co at 2.29 to 2.38 Å and 1 Sb at 2.51 Å.", "These energies put the crystal 43 meV per atom above its competing phases of other formulas, so it is taken as level with them, which narrows the chemical potentials' range or fixes them.", "The remaining notes are on the crystal's structure and ground state.", "The crystal lies 50 meV per atom above another structure of this formula, a measured one (COD 9004094) in space group Pbca too but with its atoms arranged differently.", "In r²SCAN, a gap as narrow as this crystal's is often half the real one, or less."], "on_the_method": {"known_error": "This sort of defect wasn't checked systematically, but donors' levels deeper than 0.1 eV were 0.4 eV from measured ones on average, and anion vacancies' 0.6 eV; formation energies were 0.5 eV off for Schottky and Frenkel pairs, nearly all in halides, and a like calculation of neutral oxygen vacancies was 0.8 eV off."}}, "run_times": {"this_property": ["Our DFT code, r²SCAN single point (24 atoms, 24 k-points): 30 s on 4 vCPUs (Intel Xeon).", "Our DFT code, HSE06 single point with band energies (24 atoms, 75 k-points, bands at 8 k-points): 9.8 min on 32 vCPUs (Intel Xeon).", "Our DFT code, HSE06 single point (24 atoms, 75 k-points): 4.2 min on 32 vCPUs (Intel Xeon).", "Our DFT code, r²SCAN single point with band energies (24 atoms, 75 k-points, bands at 4 k-points): 44 s on 4 vCPUs (Intel Xeon).", "Our DFT code, r²SCAN DFPT Γ-point phonons, permittivity and Born charges with their ground state (24 atoms, 100 k-points, further k-points of its own for the field's response): 8.1 min on 16 vCPUs (Intel Xeon).", "pydefect, finite-size charge corrections, 12 runs: 2 to 4 s each on 4 vCPUs (AMD EPYC), summing to 28 s.", "Its runs, timed or not, include those on the perfect crystal, and any on an element, but not those behind its hull of competing phases."]}}